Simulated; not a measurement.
{"formula": "La11Mg9Ni4", "space_group": "Cmmm", "property": "electric field gradients and quadrupole couplings", "method": {"name": "r²SCAN", "program": "our DFT code", "known_error": "In our tests on 74 crystals, none a known magnet or with a U, 83 quadrupole couplings lay typically 10% from the measured ones, but small ones can be far off, and in four salts with nearly degenerate d orbitals Fe's Mössbauer splittings were mostly 1.6 to 3 times too large."}, "notes": ["The gradients are for atoms at rest. Vzz is the tensor's principal value of largest size. A coupling is the size of eQVzz/h, for the isotope's tabulated quadrupole moment Q (Stone, IAEA, INDC(NDS)-0833, 2021). A site's number counts its element's sites in the structure's order.", "The gradient at Ni is less sure than the known error says. In our repeats of gradients over 0.3 × 10²¹ V/m² that passed our other checks, our DFT code's and VASP's sizes differed by over a quarter at 17 of 48 sites of Ni and 12 of 44 of Ir, against 4% of all others.", "The gradients are those of the magnetic state, whose order, uneven filling of the orbitals or slight distortion can give a site a gradient or an asymmetry that the structure's symmetry forbids. Where it makes a site's atoms differ, the largest is given. An NQR line leaves out the hyperfine field of that order, which would split it."], "caution": "Some of these results are doubtful; see the notes after them.", "structure": {"cell": {"a": 15.355, "b": 22.867, "c": 3.807}, "sites": [["La", "2a", 0, 0, 0], ["La", "4g", 0.3148, 0, 0], ["La", "4i", 0, 0.1555, 0], ["La", "4i", 0, 0.3727, 0], ["La", "8p", 0.246, 0.3333, 0], ["Mg", "2c", 0.5, 0, 0.5], ["Mg", "8q", 0.1025, 0.2592, 0.5], ["Mg", "8q", 0.1514, 0.0693, 0.5], ["Ni", "8q", 0.1512, 0.4003, 0.5]], "relaxed_in": "r²SCAN", "starting_structure": "a calculated one from the Alexandria database"}, "values": {"sites": {"La1": {"Vzz_1e21_V_per_m2": 14.2, "asymmetry": 0.3, "Vzz_axis": "along b (towards a neighbouring La)", "isotope": "139La", "quadrupole_coupling_size_MHz": 70.6, "highest_NQR_line_MHz": 15.0}, "La2": {"Vzz_1e21_V_per_m2": -3.59, "asymmetry": 0.81, "Vzz_axis": "along b", "isotope": "139La", "quadrupole_coupling_size_MHz": 17.9, "highest_NQR_line_MHz": 3.56}, "La3": {"Vzz_1e21_V_per_m2": -2.66, "asymmetry": 0.38, "Vzz_axis": "along c (towards a neighbouring La)", "isotope": "139La", "quadrupole_coupling_size_MHz": 13.3, "highest_NQR_line_MHz": 2.8}, "La4": {"Vzz_1e21_V_per_m2": -3.52, "asymmetry": 0.53, "Vzz_axis": "along a", "isotope": "139La", "quadrupole_coupling_size_MHz": 17.5, "highest_NQR_line_MHz": 3.65}, "La5": {"Vzz_1e21_V_per_m2": 1.87, "asymmetry": 0.17, "Vzz_axis": "at 79° to its shortest bond (to Ni)", "isotope": "139La", "quadrupole_coupling_size_MHz": 9.3, "highest_NQR_line_MHz": 1.99}, "Mg1": {"Vzz_1e21_V_per_m2": 0.15, "asymmetry": 0.33, "isotope": "25Mg", "quadrupole_coupling_size_MHz": 0.723, "highest_NQR_line_MHz": 0.212}, "Mg2": {"Vzz_1e21_V_per_m2": 0.33, "asymmetry": 0.55, "isotope": "25Mg", "quadrupole_coupling_size_MHz": 1.59, "highest_NQR_line_MHz": 0.454}, "Mg3": {"Vzz_1e21_V_per_m2": -0.53, "asymmetry": 0.31, "isotope": "25Mg", "quadrupole_coupling_size_MHz": 2.53, "highest_NQR_line_MHz": 0.745}, "Ni": {"Vzz_1e21_V_per_m2": 5.29, "asymmetry": 0.84, "isotope": "61Ni", "quadrupole_coupling_size_MHz": 20.7, "highest_NQR_line_MHz": 11.5}}}, "ground_state": {"method": "r²SCAN", "program": "our DFT code", "energy_above_hull_meV_per_atom": 8, "magnetic_order": "antiferromagnetic", "kind_of_order_is_decided_in_this_method": false}, "notes_on_the_results": {"notes": ["At La5, a coarser mesh of k-points changes the gradient by 6%.", "At Mg1, Mg2, Mg3 and Ni, a coarser mesh of k-points may change the gradient by up to a quarter, or by 0.04 × 10²¹ V/m² where it is small.", "Where the asymmetry is near 1, Vzz's sign and axis say little.", "The remaining notes are on the crystal's structure and ground state.", "The magnetic order is undecided, since the lowest states are too close to rank with confidence. DFT often gives a metal weak moments that the real one lacks, so this one's may not be real."]}, "run_times": {"this_property": ["Our DFT code, r²SCAN single point with electric field gradients, 2 runs (48 atoms, spin-polarised): 8.0 min (54 k-points) and 9.4 min (84 k-points) on 16 vCPUs (AMD EPYC)."]}}